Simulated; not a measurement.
{"formula": "K2ZnSiSe4", "space_group": "Fddd", "property": "phonon spectrum", "method": {"name": "harmonic phonons by finite displacements in r²SCAN+rVV10", "program": "The DFT code for the forces and phonopy 4.13 for the interpolation, with our own scripts for the force constants and sums", "known_error": "In our tests of r²SCAN on insulators without moments, the highest optical frequency at Γ, without any longitudinal shift, was typically 1.3% from the measured one (91 crystals) and the entropy at 298 K 1.2% (62), with nine in ten within about 6 and 4%, but one soft polar mode was 30% too low."}, "notes": ["The force constants are from frozen waves at 5 distinct wavevectors, on a superlattice that is at least 12 Å across.", "The LO–TO splitting is from Born charges and ε∞ found by perturbation theory with r²SCAN.", "The optical frequencies at Γ are without the shift of the longitudinal modes.", "The sums over the modes are given whether or not the crystal survives to each temperature, and leave out anharmonicity and thermal expansion.", "An instability between the calculated wavevectors could be missed, as could a weak one to a uniform strain.", "The Debye temperature is that of a Debye spectrum with the same mean frequency, and can lie far from the usual one, which rests on the sound waves.", "The dispersion's lines are in the reciprocal axes of the conventional cell, and run from Γ up to the wave that doubles the primitive cell. A point with * is interpolated, which is least sure for the lowest branches, and can make a real mode imaginary. At ζ = 0 the longitudinal modes have their shift for that direction.", "Wavevectors q are in the reciprocal axes of the conventional cell. After ≡ comes the shortest equivalent one.", "The remaining notes are on the crystal's structure and ground state.", "The gap in r²SCAN+rVV10 is typically 20 to 30% too narrow, by our tests."], "caution": "Some of these results are doubtful; see the notes after them.", "values": {"has_imaginary_modes": null, "highest_frequency_cm-1": 456, "optical_frequencies_at_gamma_cm-1": [13, 34, 40, 51, 51, 63, 69, 71, 71, 77, 81, 82, 84, 86, 92, 92, 100, 100, 101, 107, 110, 126, 128, 130, 132, 133, 134, 157, 159, 173, 173, 174, 174, 175, 179, 210, 210, 223, 226, 418, 425, 426, 428, 430, 434], "highest_longitudinal_frequency_at_gamma_cm-1": 456, "frequencies_at_zone_boundary_cm-1": {"q = (0, 0, 1)": [18, 18, 31, 31, 36, 36, 40, 40, 63, 63, 71, 71, 81, 81, 83, 83, 91, 91, 91, 91, 100, 100, 122, 122, 126, 126, 130, 130, 134, 134, 158, 158, 174, 174, 174, 174, 180, 180, 210, 210, 224, 224, 421, 421, 430, 430, 434, 434], "q = (0, 1, 0)": [23, 23, 38, 38, 44, 44, 52, 52, 65, 65, 68, 68, 77, 77, 81, 81, 90, 90, 92, 92, 112, 112, 118, 118, 120, 120, 129, 129, 136, 136, 159, 159, 174, 174, 174, 174, 176, 176, 211, 211, 223, 223, 419, 419, 429, 429, 438, 438], "q = (1/2, 1/2, 1/2)": [27, 34, 43, 47, 49, 50, 56, 58, 63, 66, 70, 78, 80, 81, 83, 84, 89, 92, 95, 99, 103, 104, 105, 106, 116, 120, 123, 126, 133, 136, 136, 140, 172, 173, 177, 177, 190, 191, 216, 216, 237, 238, 421, 424, 426, 427, 441, 452], "q = (1, 0, 0) ≡ (0, 1, 1)": [31, 31, 32, 32, 42, 42, 52, 52, 57, 57, 74, 74, 78, 78, 86, 86, 86, 86, 93, 93, 116, 116, 117, 117, 119, 119, 130, 130, 135, 135, 159, 159, 172, 172, 174, 174, 177, 177, 211, 211, 223, 223, 418, 418, 428, 428, 438, 438]}, "dispersion_cm-1": {"(ζ, 0, 0)": {"ζ = 0": [0, 0, 0, 13, 34, 40, 51, 53, 63, 69, 71, 77, 77, 82, 84, 86, 89, 91, 92, 100, 100, 101, 107, 110, 127, 128, 130, 132, 133, 134, 158, 159, 173, 173, 174, 174, 175, 179, 210, 223, 226, 242, 418, 425, 426, 430, 434, 456], "ζ = 1/2*": [19, 37, 44, 45, 50, 53, 56, 59, 62, 63, 70, 75, 78, 81, 82, 89, 89, 92, 94, 101, 102, 103, 108, 109, 114, 119, 122, 128, 133, 133, 138, 140, 172, 173, 177, 178, 189, 191, 216, 216, 237, 238, 419, 424, 426, 430, 439, 453], "ζ = 1": [31, 31, 32, 32, 42, 42, 52, 52, 57, 57, 74, 74, 78, 78, 86, 86, 86, 86, 93, 93, 116, 116, 117, 117, 119, 119, 130, 130, 135, 135, 159, 159, 172, 172, 174, 174, 177, 177, 211, 211, 223, 223, 418, 418, 428, 428, 438, 438]}, "(0, ζ, 0)": {"ζ = 0": [0, 0, 0, 13, 34, 40, 51, 51, 63, 69, 71, 73, 77, 81, 82, 84, 87, 92, 100, 100, 101, 107, 110, 118, 127, 130, 130, 132, 133, 134, 157, 159, 173, 174, 174, 175, 177, 179, 210, 210, 223, 226, 425, 426, 428, 430, 430, 434], "ζ = 1/2*": [15, 16, 24, 33, 42, 43, 46, 51, 65, 65, 70, 71, 79, 80, 81, 84, 88, 88, 92, 98, 109, 111, 111, 118, 123, 126, 131, 132, 134, 135, 158, 159, 173, 174, 174, 176, 176, 177, 210, 211, 223, 225, 421, 425, 427, 430, 434, 435], "ζ = 1": [23, 23, 38, 38, 44, 44, 52, 52, 65, 65, 68, 68, 77, 77, 81, 81, 90, 90, 92, 92, 112, 112, 118, 118, 120, 120, 129, 129, 136, 136, 159, 159, 174, 174, 174, 174, 176, 176, 211, 211, 223, 223, 419, 419, 429, 429, 438, 438]}, "(0, 0, ζ)": {"ζ = 0": [0, 0, 0, 13, 34, 40, 51, 51, 63, 69, 71, 71, 77, 81, 82, 84, 86, 91, 92, 100, 100, 101, 110, 120, 127, 128, 130, 133, 134, 135, 157, 159, 173, 174, 174, 175, 179, 180, 210, 210, 223, 226, 418, 426, 428, 430, 434, 434], "ζ = 1/2*": [11, 13, 22, 22, 32, 37, 47, 49, 60, 68, 69, 76, 78, 79, 81, 86, 86, 91, 92, 96, 100, 100, 116, 122, 127, 128, 129, 132, 134, 135, 157, 159, 173, 174, 174, 175, 179, 180, 210, 210, 224, 225, 419, 424, 429, 430, 434, 434], "ζ = 1": [18, 18, 31, 31, 36, 36, 40, 40, 63, 63, 71, 71, 81, 81, 83, 83, 91, 91, 91, 91, 100, 100, 122, 122, 126, 126, 130, 130, 134, 134, 158, 158, 174, 174, 174, 174, 180, 180, 210, 210, 224, 224, 421, 421, 430, 430, 434, 434]}}, "density_of_states": {"bin_width_cm-1": 25, "percent_of_modes": [2, 11, 12, 18, 11, 11, 6, 8, 5, 3, 0, 0, 0, 0, 0, 0, 4, 7, 1]}, "mean_frequency_cm-1": 153, "mean_frequency_by_element_cm-1": {"K": 91, "Zn": 140, "Si": 373, "Se": 132}, "debye_temperature_of_the_mean_frequency_K": 293, "widest_gap_cm-1": 176, "branch_groups": [{"branches": 32, "range_cm-1": [0, 159], "kinetic_energy_percent": {"Se": 50, "K": 37}}, {"branches": 6, "range_cm-1": [172, 191], "kinetic_energy_percent": {"Se": 71, "Zn": 28}}, {"branches": 4, "range_cm-1": [210, 242], "kinetic_energy_percent": {"Se": 67, "Zn": 31}}, {"branches": 6, "range_cm-1": [418, 456], "kinetic_energy_percent": {"Si": 82, "Se": 16}}], "zero_point_energy_meV_per_atom": 28.4, "vibrational_free_energy_meV_per_atom": {"50 K": 27, "100 K": 21, "200 K": -5, "298 K": -41, "600 K": -195, "1000 K": -459}, "vibrational_entropy_J_per_K_mol_atoms": {"50 K": 7.2, "100 K": 17.1, "200 K": 30.9, "298 K": 39.9, "600 K": 56.8, "1000 K": 69.4}, "isochoric_heat_capacity_J_per_K_mol_atoms": {"50 K": 10.8, "100 K": 17.4, "200 K": 21.9, "298 K": 23.4, "600 K": 24.5, "1000 K": 24.8}, "isochoric_specific_heat_at_298_K_J_per_g_K": 0.384, "mean_on_site_force_constant_N_per_m": {"K": 21, "Zn": 96, "Si": 257, "Se": 115}, "rms_displacement_along_one_axis_at_298_K_Å": null, "rms_displacement_along_one_axis_at_0_K_Å": null, "rms_displacement_by_axis_at_298_K_Å": null}, "structure": {"origin_choice": 2, "cell": {"a": 6.023, "b": 13.305, "c": 22.463}, "sites": [["K", "16g", 0.125, 0.125, 0.4412], ["Zn", "8a", 0.125, 0.125, 0.125], ["Si", "8b", 0.125, 0.125, 0.625], ["Se", "32h", 0.1002, 0.278, 0.933]], "relaxed_in": "r²SCAN+rVV10", "starting_structure": "a calculated one from the Alexandria database"}, "ground_state": {"method": "r²SCAN+rVV10", "program": "dft", "energy_above_hull_meV_per_atom": 6, "magnetic_order": "none"}, "notes_on_the_results": {"notes": ["The zone's boundary is listed only where a wave doubles the cell. The softest mode there has 66% of its kinetic energy on Se, 15% on Zn and 13% on K.", "A mode at Γ or on the zone's boundary is too soft, beside the calculation's noise, to be sure of its frequency or that it's real, so the displacements are unsettled and may be far off, and the sums at 50 to 200 K are less sure than the rest."]}, "run_times": {"this_property": ["r²SCAN+rVV10 single point (16 atoms, 40 k-points): 29 s on 4 vCPUs (Intel Xeon).", "r²SCAN+rVV10 single point, 59 runs: from 7 s to 68 s (both of those: 16 atoms, 40 k-points) on 16 vCPUs, summing to 30 min.", "r²SCAN DFPT permittivity and Born charges with their ground state (16 atoms, 20 k-points, further k-points of its own for the field's response): 35 s on 16 vCPUs (Intel Xeon).", "phonopy, phonon spectrum and thermal properties from given force constants (16 atoms): 4 s on 4 vCPUs (AMD EPYC).", "phonopy, phonon density of states from given force constants (16 atoms): 2 s on 4 vCPUs (AMD EPYC).", "phonopy, phonon dispersion from given force constants (16 atoms): 1 s on 4 vCPUs (AMD EPYC).", "Together these used 8.3 vCPU-hours."]}}